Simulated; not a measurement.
{"reaction": "[WO₂(OH)₂(H₂O)₂] + C₆H₈O₇ ⇌ [WO(C₆H₆O₇)(OH)₂] + 3 H₂O", "what": "Exchange of hydroxide, oxide or water for C₆H₈O₇, to give W(VI) with 1 × citrate, at a net charge of 0", "ligand": {"name": "citrate", "as_a_neutral_molecule": "C₆H₈O₇", "SMILES_without_its_movable_protons,_and_with_its_donors_numbered": "[O-:1]C(CC([O-:4])=[O:5])(CC([O-:6])=[O:7])C([O-:2])=[O:3]"}, "about": "An equilibrium in water at 25 °C and infinite dilution, of the sort that decides what wet etches, cleans and polishes dissolve and keep in solution. A complex here has one central atom, and is given in its lowest form found, with whatever number of bound waters that has. Ions and ligands are crossed to fill series, so many of these species would really precipitate, polymerise or react further, or form too slowly to be seen, and none of that is considered.", "series": ["Exchange of hydroxide, oxide or water for C₆H₈O₇, to give M(VI) with 1 × citrate, at a net charge of 0", "Exchange of hydroxide, oxide or water for L, with a charge of 0, to give W(VI) with 1 × L, at a net charge of 0", "Exchange of hydroxide, oxide or water for C₆H₈O₇, to give W(VI) with n × citrate, at a net charge of 0", "Exchange of hydroxide, oxide or water for C₆H₈O₇, to give W(VI) with 1 × citrate, at a net charge of q"], "method": {"solvent": "There are two models of the water, both inside a continuum. The fuller one gives each solute 12 explicit outer waters, beyond any that are bound to its centre. The other has no outer waters. The continuum has no hydrogen bonds, and hydrates small or highly charged ions too weakly, so without outer waters a reaction that neutralises charge is often too favourable by many powers of ten.", "structures": "The learned potential OrbMol-v2, with a cheap continuum and corrections from DFT, searched the number of bound waters, the donors, the protons' places, the shape and the conformation. The lowest forms were then relaxed in B3LYP-D4 by PySCF, in C-PCM water with SMD's radii, with def2-SVP on H to F, def2-TZVP on heavier atoms (less the main groups' f functions), and diffuse functions on N, chalcogens and halogens. They were ranked by their free energy in ωB97M-V, the main method, less 8 kJ/mol for each bound water, which is our estimate of its gain from outer waters. The lowest was given outer waters, as were any close second and any likely form with one or two more bound waters, which may last only among outer ones. The lowest of those was then taken, by that method and the potential's vibrations, or by DFT's own where those were in doubt. It's used in every method. The model with no outer waters uses the form from which that cluster was begun, which needn't be its own lowest. Except under its clusters, a species is described below as it is with no outer waters.", "outer_waters": "The learned potential searched about 250 arrangements of the outer waters on that form, and B3LYP-D4 relaxed the whole of the likeliest cluster in which the solute keeps its protons and ligands. Its vibrations are from one-sided differences of DFT's forces, less the potential's estimate of their anharmonic error. A solute X has the chemical potential of X(H₂O)₁₂, less that of (H₂O)₁₂ at a twelfth of the liquid's concentration. One minimum so stands for the liquid's many arrangements. Bound waters may come off as it relaxes, which leaves more than 12 outer ones, and those further ones are subtracted at water's own chemical potential. The solute's conformation isn't searched again among the waters, so it may keep an inner hydrogen bond that they would really open. A free ligand, or an ion with only water's ligands, usually has the mean of two or three independent searches. Any CCSD(T) value with outer waters is ωB97M-V's, plus what CCSD(T) changes in the reaction without them, in which each proton is for this counted as H₃O⁺ less H₂O. There is none if a species has another form among the waters.", "free_energies": "All methods share the terms for nuclear motion: a rigid rotor with B3LYP-D4's unscaled harmonic vibrations, from differences of its forces, with Grimme's free-rotor entropy for modes under about 100 cm⁻¹. Small imaginary wavenumbers, which waters' nearly free turns often give, count as real. The terms include the spin's multiplicity and the symmetry number, which for a complex and its clusters is that of its donors on the nearest ideal polyhedron, halved if it's chiral and its ligand isn't. A linear complex has the whole molecule's, if that is larger. Other forms, conformers and orbital degeneracy aren't counted. Solutes are at 1 mol/L, and water is the pure liquid.", "stand_ins": "So it searched again, with a closed-shell element standing in for the centre, for the outer waters of [WO₂(OH)₂(H₂O)₂], and for the outer waters of [WO(C₆H₆O₇)(OH)₂]. DFT relaxed both results with the real element, and the second was taken if it was clearly lower or a new form.", "open_forms": "Where one of the free ligand's lowest forms was closed by a hydrogen bond from an acidic OH, its open conformers were searched too, and the lowest was also given outer waters, unless it lay far higher.", "energies": "Final energies are single points by PySCF, in the def2-TZVPD basis with density fitting, in SMD's continuum of water at 25 °C, with SMD18's radii for Br and I and at least 2 Å for each metal. Elements past Kr have def2's scalar-relativistic core potentials, and there is no other relativity, no spin–orbit coupling and no counterpoise correction. The second continuum is C-PCM, with 1.2 times the van der Waals radii (1.32 Å for H, and at least 2.4 Å for metals) and no surface tensions. The values in a vacuum are on the same structures. There most ions with two or more negative charges don't bind their last electrons, which only the basis holds in.", "water": "With outer waters, a water molecule's chemical potential is the step from (H₂O)₁₂ to (H₂O)₁₃, by the means of about 16 searches of each. Without them, it's that of one molecule in the continuum, at 55.34 mol/L.", "properties": "Charges, spins and Wiberg's bond orders are of ωB97M-V's orbitals in SMD, in intrinsic atomic orbitals that are built on the free atoms' Hartree–Fock orbitals. The frontier levels are that calculation's too, where the lowest empty one is often a diffuse state, and the dipole is about the centre of mass.", "tests": "Of 464 species that were searched again with twice the starts, 13 came out over 14 kJ/mol lower with outer waters, which is 2.5 powers of ten in a constant, and 13 as much higher. The largest fall was 25 kJ/mol. Of 925 searches of outer waters on ions that had several, 1 ended over 25 kJ/mol above their middle one, or the lower of two. Such a stray is left out, but wouldn't be noticed in a complex with a ligand, which nearly always has only one. In 189 reactions with no outer waters, ωB97M-V/def2-QZVPPD was 2.9 kJ/mol from the main method on average (4.2% of their free energies' mean size). In 189 reactions with no outer waters, ωB97M-V by Psi4 was 0.9 kJ/mol from the main method on average (1.3% of their free energies' mean size).", "runs": "The runs below include those on rival forms, whose warnings needn't apply to the forms that are used."}, "results": [{"model": "with 12 outer waters", "equation": "[WO₂(OH)₂(H₂O)₂] + C₆H₈O₇ ⇌ [WO(C₆H₆O₇)(OH)₂] + 3 H₂O", "known_error": "We found too few measured constants of this sort to check it. As a rough guide, this is the check of our binding constants. Against 553 binding constants that were measured, or follow from measured constants, ωB97M-V's values with 12 outer waters were 2.5 powers of ten off on average (50% of their mean size), with a mean error of +1.8.", "scatter": "Independent searches of one solute's outer waters scatter by about 6 kJ/mol, which here is a standard deviation of about 1.3 in the value.", "log₁₀ K of exchange": {"ωB97M-V": 4.4, "PBE0-D3(BJ)": 6.7, "r²SCAN-D4": 4.8}, "agreement": "The 3 methods agree in sign, and span 2.3, or 52% of ωB97M-V's value. They share the structures and the model of the water, whose errors aren't in that spread."}, {"model": "with no outer waters", "equation": "[WO₂(OH)₂(H₂O)₂] + C₆H₈O₇ ⇌ [WO(C₆H₆O₇)(OH)₂] + 3 H₂O", "known_error": "We found too few measured constants of this sort to check it. As a rough guide, this is the check of our binding constants. Against 553 binding constants that were measured, or follow from measured constants, ωB97M-V's values with no outer waters were 9.3 powers of ten off on average (185% of their mean size), with a mean error of +9.3.", "log₁₀ K of exchange": {"ωB97M-V": 7.7, "PBE0-D3(BJ)": 8.8, "r²SCAN-D4": 8.1, "LC-ωPBE-D3(BJ)": 9.7}, "agreement": "The 4 methods agree in sign, and span 2.0, or 26% of ωB97M-V's value. They share the structures and the model of the water, whose errors aren't in that spread.", "in_another_continuum": {"ωB97M-V in C-PCM": 8.8}}], "free_energy's_parts_kJ_per_mol": {"ωB97M-V energy in a vacuum": -57.1, "ωB97M-V SMD solvation": 49.8, "B3LYP-D4 nuclear motion, with spin and symmetry": -36.9, "total with no outer waters": -44.1, "ωB97M-V change to the model with outer waters": 19.1, "total with 12 outer waters": -25.1}, "species": [{"species": "[WO₂(OH)₂(H₂O)₂]", "spin": "singlet", "coordination_number": 6, "shape": "distorted octahedral", "opposite_each_other": ["H₂O and O", "H₂O and O"], "bonds_to_the_centre": [{"donor": "O", "B3LYP-D4_lengths_Å": [1.736, 1.736], "ωB97M-V_bond_orders": [1.66, 1.66]}, {"donor": "OH", "B3LYP-D4_lengths_Å": [1.942, 1.942], "ωB97M-V_bond_orders": [0.75, 0.75]}, {"donor": "H₂O", "B3LYP-D4_lengths_Å": [2.368, 2.371], "ωB97M-V_bond_orders": [0.2, 0.2]}], "ωB97M-V_charges_e": {"W": 2.06, "O, on average": -0.73, "OH, on average": -0.44, "H₂O, on average": 0.14}, "most_positive_proton": {"on": "O", "ωB97M-V_charge_e": 0.435, "B3LYP-D4_bond_length_Å": 0.972}, "ωB97M-V_levels_eV": {"highest filled": -10.735, "lowest empty": 0.649}, "ωB97M-V_dipole_D": 15.81, "ωB97M-V_SMD_solvation_energy_kJ_per_mol": -199.1, "B3LYP-D4_zero_point_energy_kJ_per_mol": 213.3, "symmetry_number": 2, "searched": {"relaxations by the learned potential": 264, "constitutions ranked by DFT": 16, "forms that DFT began to relax": 6}, "other_forms": [{"form": "[WO₂(OH)₂(H₂O)]", "spin": "singlet", "shape": "trigonal bipyramidal", "donors": {"O": 2, "OH": 2, "H₂O": 1}, "free_energy_above_it_with_no_outer_waters_kJ_per_mol": {"ωB97M-V": 1.0, "PBE0-D3(BJ)": -3.0, "r²SCAN-D4": 3.3, "LC-ωPBE-D3(BJ)": -0.4}}, {"form": "[WO₂(OH)₂]", "spin": "singlet", "shape": "tetrahedral", "donors": {"O": 2, "OH": 2}, "free_energy_above_it_with_no_outer_waters_kJ_per_mol": {"ωB97M-V": 2.8, "PBE0-D3(BJ)": -4.5, "r²SCAN-D4": 8.2, "LC-ωPBE-D3(BJ)": -1.0}}], "its_clusters_with_outer_waters": [{"hydrogen_bonds_given_to_the_outer_waters": 6, "hydrogen_bonds_taken_from_them": 5, "ωB97M-V_charge_on_them_e": 0.2, "B3LYP-D4_bonds_to_the_centre_Å": {"O": [1.749, 1.761], "OH": [1.928, 1.93], "H₂O": [2.247, 2.318]}, "ωB97M-V_chemical_potential_less_that_with_no_outer_waters_kJ_per_mol": -12.8}, {"hydrogen_bonds_given_to_the_outer_waters": 4, "hydrogen_bonds_taken_from_them": 5, "ωB97M-V_charge_on_them_e": 0.04, "B3LYP-D4_bonds_to_the_centre_Å": {"O": [1.741, 1.744], "OH": [1.932, 1.949], "H₂O": [2.291, 2.396]}, "ωB97M-V_chemical_potential_less_that_with_no_outer_waters_kJ_per_mol": 10.9}, {"hydrogen_bonds_given_to_the_outer_waters": 6, "hydrogen_bonds_taken_from_them": 6, "ωB97M-V_charge_on_them_e": 0.17, "B3LYP-D4_bonds_to_the_centre_Å": {"O": [1.741, 1.758], "OH": [1.93, 1.941], "H₂O": [2.297, 2.316]}, "ωB97M-V_chemical_potential_less_that_with_no_outer_waters_kJ_per_mol": -12.2}]}, {"species": "C₆H₈O₇", "spin": "singlet", "the_ligands'_movable_protons_are_on": {"alcohol O": 1, "carboxyl O (like atom 4)": 2, "carboxyl O (like atom 2)": 1}, "most_positive_proton": {"on": "O", "ωB97M-V_charge_e": 0.437, "B3LYP-D4_bond_length_Å": 0.977}, "ωB97M-V_most_negative_donor's_charge_e": -0.63, "ωB97M-V_levels_eV": {"highest filled": -10.718, "lowest empty": 0.805}, "ωB97M-V_dipole_D": 6.27, "ωB97M-V_SMD_solvation_energy_kJ_per_mol": -93.7, "B3LYP-D4_zero_point_energy_kJ_per_mol": 398.0, "symmetry_number": 1, "searched": {"relaxations by the learned potential": 528, "constitutions ranked by DFT": 5, "forms that DFT began to relax": 12}, "other_forms": [{"form": "C₆H₈O₇", "spin": "singlet", "the_ligands'_movable_protons_are_on": {"alcohol O": 1, "carboxyl O (like atom 4)": 2, "carboxyl O (like atom 2)": 1}, "conformation": "closed by a hydrogen bond from an acidic OH to another of its oxygens", "free_energy_above_it_with_no_outer_waters_kJ_per_mol": {"ωB97M-V": 4.2, "PBE0-D3(BJ)": 1.1, "r²SCAN-D4": 2.1, "LC-ωPBE-D3(BJ)": 2.2}}], "forms_compared_with_outer_waters": {"about": "Each is from its own search, and as DFT left it. Their free energies are by ωB97M-V and the learned potential's vibrations, and are unsure by about 10 kJ/mol. ", "forms": [{"form": "C₆H₈O₇", "spin": "singlet", "the_ligands'_movable_protons_are_on": {"alcohol O": 1, "carboxyl O (like atom 4)": 2, "carboxyl O (like atom 2)": 1}, "free_energy_kJ_per_mol": 0}, {"form": "C₆H₈O₇", "spin": "singlet", "the_ligands'_movable_protons_are_on": {"alcohol O": 1, "carboxyl O (like atom 4)": 2, "carboxyl O (like atom 2)": 1}, "conformation": "closed by a hydrogen bond from an acidic OH to another of its oxygens", "free_energy_kJ_per_mol": 3}]}, "its_clusters_with_outer_waters": [{"hydrogen_bonds_given_to_the_outer_waters": 3, "hydrogen_bonds_taken_from_them": 6, "ωB97M-V_charge_on_them_e": 0.13, "ωB97M-V_chemical_potential_less_that_with_no_outer_waters_kJ_per_mol": -11.0}, {"hydrogen_bonds_given_to_the_outer_waters": 3, "hydrogen_bonds_taken_from_them": 5, "ωB97M-V_charge_on_them_e": 0.15, "ωB97M-V_chemical_potential_less_that_with_no_outer_waters_kJ_per_mol": -15.3}, {"hydrogen_bonds_given_to_the_outer_waters": 3, "hydrogen_bonds_taken_from_them": 6, "ωB97M-V_charge_on_them_e": 0.14, "ωB97M-V_chemical_potential_less_that_with_no_outer_waters_kJ_per_mol": -0.6}]}, {"species": "[WO(C₆H₆O₇)(OH)₂]", "spin": "singlet", "coordination_number": 6, "shape": "distorted octahedral", "opposite_each_other": ["O and carboxyl O (like atom 4) of C₆H₆O₇", "OH and alcohol O of C₆H₆O₇", "OH and carboxyl O (like atom 2) of C₆H₆O₇"], "bonds_to_the_centre": [{"donor": "alcohol O of C₆H₆O₇", "B3LYP-D4_lengths_Å": [1.926], "ωB97M-V_bond_orders": [0.79]}, {"donor": "carboxyl O (like atom 2) of C₆H₆O₇", "B3LYP-D4_lengths_Å": [2.061], "ωB97M-V_bond_orders": [0.51]}, {"donor": "carboxyl O (like atom 4) of C₆H₆O₇", "B3LYP-D4_lengths_Å": [2.404], "ωB97M-V_bond_orders": [0.17]}, {"donor": "O", "B3LYP-D4_lengths_Å": [1.711], "ωB97M-V_bond_orders": [1.81]}, {"donor": "OH", "B3LYP-D4_lengths_Å": [1.89, 1.89], "ωB97M-V_bond_orders": [0.92, 0.91]}], "ωB97M-V_charges_e": {"W": 2.13, "C₆H₆O₇": -0.88, "OH, on average": -0.32, "O": -0.6}, "the_ligands'_movable_protons_are_on": {"carboxyl O (like atom 4)": 2}, "most_positive_proton": {"on": "O", "ωB97M-V_charge_e": 0.442, "B3LYP-D4_bond_length_Å": 0.979}, "ωB97M-V_levels_eV": {"highest filled": -10.395, "lowest empty": -0.102}, "ωB97M-V_dipole_D": 12.38, "ωB97M-V_SMD_solvation_energy_kJ_per_mol": -150.6, "B3LYP-D4_zero_point_energy_kJ_per_mol": 421.5, "symmetry_number": 0.5, "searched": {"relaxations by the learned potential": 924, "constitutions ranked by DFT": 87, "forms that DFT began to relax": 21}, "other_forms": [{"form": "[WO(C₆H₆O₇)(OH)₂(H₂O)]", "spin": "singlet", "shape": "octahedral", "donors": {"alcohol O of C₆H₆O₇": 1, "carboxyl O (like atom 2) of C₆H₆O₇": 1, "OH": 2, "O": 1, "H₂O": 1}, "the_ligands'_movable_protons_are_on": {"carboxyl O (like atom 4)": 2}, "free_energy_above_it_with_no_outer_waters_kJ_per_mol": {"ωB97M-V": 24.3, "PBE0-D3(BJ)": 23.0, "r²SCAN-D4": 22.1, "LC-ωPBE-D3(BJ)": 25.9}}], "B3LYP-D4_harmonic_wavenumbers_cm⁻¹": "19 57 67 69 107 116 129 153 160 191 225 232 237 254 264 279 297 315 331 351 362 385 442 500 508 552 579 589 606 622 636 645 679 701 706 712 755 822 864 881 936 938 943 986 1071 1100 1152 1185 1207 1213 1251 1297 1330 1352 1372 1375 1406 1452 1689 1738 1755 3066 3077 3131 3153 3670 3696 3755 3768", "B3LYP-D4_atoms_Å": "W 0.000 0.000 0.000; O 1.287 1.088 0.932; C 2.656 1.052 0.592; C 3.364 -0.040 1.414; C 2.700 -1.387 1.330; O 1.589 -1.597 0.839; O 3.412 -2.358 1.855; C 3.292 2.416 0.875; C 2.502 3.582 0.328; O 2.093 3.401 -0.928; O 2.273 4.599 0.956; C 2.709 0.666 -0.909; O 1.565 0.189 -1.328; O 3.715 0.747 -1.590; H 4.417 -0.139 1.115; H 3.358 0.251 2.478; H 4.299 2.444 0.427; H 3.398 2.557 1.957; O -0.898 -0.506 1.584; O -0.447 -1.474 -1.095; O -1.102 1.171 -0.584; H 2.925 -3.206 1.809; H 1.587 4.178 -1.233; H -0.487 -1.105 2.231; H 0.194 -2.166 -1.331", "its_clusters_with_outer_waters": [{"hydrogen_bonds_given_to_the_outer_waters": 4, "hydrogen_bonds_taken_from_them": 5, "ωB97M-V_charge_on_them_e": 0.26, "B3LYP-D4_bonds_to_the_centre_Å": {"alcohol O of C₆H₆O₇": [1.935], "carboxyl O (like atom 2) of C₆H₆O₇": [2.112], "carboxyl O (like atom 4) of C₆H₆O₇": [2.349], "O": [1.718], "OH": [1.858, 1.876]}, "ωB97M-V_chemical_potential_less_that_with_no_outer_waters_kJ_per_mol": -21.7}], "the_first_cluster's_B3LYP-D4_atoms_Å": "W 0.000 0.000 0.000; O 1.201 0.957 1.178; C 2.602 0.852 1.033; C 3.121 -0.333 1.864; C 2.371 -1.613 1.607; O 1.392 -1.689 0.851; O 2.812 -2.652 2.251; C 3.251 2.163 1.495; C 2.556 3.363 0.893; O 2.521 3.364 -0.413; O 2.058 4.247 1.595; C 2.861 0.575 -0.469; O 1.777 0.262 -1.111; O 3.984 0.605 -0.957; H 4.193 -0.505 1.681; H 3.013 -0.100 2.936; H 4.311 2.168 1.196; H 3.193 2.233 2.587; O -1.126 -0.609 1.346; O -0.284 -1.334 -1.288; O -0.935 1.290 -0.641; H 2.174 -3.448 2.121; H 1.983 4.156 -0.825; H -0.984 -1.425 1.939; H 0.431 -1.998 -1.549; O 1.782 6.875 0.667; H 1.015 7.298 1.081; H 1.848 5.992 1.092; O 1.049 -4.504 1.997; H 0.859 -4.756 1.047; H 1.182 -5.332 2.483; O 1.842 0.242 -3.962; H 2.822 0.333 -4.023; H 1.690 0.239 -2.995; O -1.377 4.596 -1.050; H -1.957 5.372 -1.089; H -1.266 4.404 -0.086; O 1.230 5.264 -1.508; H 0.267 5.041 -1.418; H 1.369 6.003 -0.871; O 0.529 -5.119 -0.552; H 0.877 -4.413 -1.146; H -0.430 -5.119 -0.699; O -0.830 4.016 1.584; H 0.137 4.143 1.648; H -1.204 4.645 2.220; O 1.105 -2.258 -4.615; H 1.530 -2.582 -5.424; H 1.433 -1.326 -4.476; O 1.524 -3.051 -2.084; H 2.414 -2.767 -1.820; H 1.465 -2.897 -3.064; O -1.554 -1.595 -3.833; H -0.723 -1.888 -4.258; H -1.273 -1.410 -2.915; O -0.898 -2.700 2.864; H -0.218 -3.357 2.581; H -0.651 -2.452 3.769; O 4.591 0.480 -3.662; H 5.069 -0.344 -3.836; H 4.422 0.477 -2.691"}], "run_times": ["a search by a learned potential (OrbMol-v2, with a cheap continuum), with single points by B3LYP-D4 in C-PCM water in PySCF, 2 runs (3 to 13 atoms): 18 to 95 s each on 8 vCPUs (AMD EPYC, Intel Xeon).", "relaxation of the likeliest forms by B3LYP-D4 in C-PCM water, in PySCF, 3 runs (13 to 21 atoms): 242 to 549 s each on 8 vCPUs (AMD EPYC).", "a search by a learned potential (OrbMol-v2, with a cheap continuum), with single points and forces by B3LYP-D4 in C-PCM water in PySCF (16 atoms): 152 s on 8 vCPUs (AMD EPYC).", "relaxation of the likeliest forms by B3LYP-D4 in C-PCM water, in PySCF (3 atoms): 17 s on 4 vCPUs (AMD EPYC).", "vibrations by B3LYP-D4 in C-PCM water, in PySCF, 3 runs (3 to 10 atoms): 5 to 236 s each on 4 vCPUs (AMD EPYC).", "def2-TZVPD single points in PySCF, in four functionals in SMD water, and in ωB97M-V also in C-PCM and a vacuum, 12 runs (3 to 21 atoms): 11 to 1,113 s each on 4 vCPUs (AMD EPYC, Intel Xeon).", "vibrations by B3LYP-D4 in C-PCM water, in PySCF, 5 runs (13 to 28 atoms): 216 to 1,912 s each on 16 vCPUs (AMD EPYC, Intel Xeon).", "a search for forms with more bound waters by a learned potential (OrbMol-v2, with a cheap continuum), with single points by B3LYP-D4 in C-PCM water in PySCF, 2 runs (16 to 28 atoms): 46 to 175 s each on 8 vCPUs (AMD EPYC).", "a search of outer waters by a learned potential (OrbMol-v2, with a cheap continuum), 10 runs (49 to 61 atoms): 713 to 1,247 s each on 32 vCPUs (AMD EPYC, Intel Xeon).", "relaxation with outer waters by B3LYP-D4 in C-PCM water, in PySCF, 12 runs (49 to 57 atoms): 546 to 1,266 s each on 16 vCPUs (AMD EPYC, Intel Xeon).", "a search of outer waters by a learned potential (OrbMol-v2, with a cheap continuum), with a closed-shell stand-in for the centre, 4 runs (49 to 61 atoms): 1,044 to 1,576 s each on 32 vCPUs (AMD EPYC, Intel Xeon).", "vibrations with outer waters by B3LYP-D4 in C-PCM water, in PySCF, 19 runs (49 to 61 atoms): 1,237 to 4,047 s each on 32 vCPUs (AMD EPYC, Intel Xeon).", "def2-TZVPD single points in PySCF, in three functionals in SMD water, 3 runs (49 atoms): 853 to 1,209 s each on 16 vCPUs (AMD EPYC, Intel Xeon).", "a search by a learned potential (OrbMol-v2, with a cheap continuum), with single points by B3LYP-D4 in C-PCM water in PySCF, 2 runs (21 to 31 atoms): 308 to 725 s each on 16 vCPUs (AMD EPYC).", "a search by a learned potential (OrbMol-v2, with a cheap continuum), with single points and forces by B3LYP-D4 in C-PCM water in PySCF, 3 runs (21 to 34 atoms): 368 to 1,769 s each on 16 vCPUs (AMD EPYC).", "def2-TZVPD single points in PySCF, in three functionals in SMD water, 7 runs (57 to 61 atoms): 830 to 1,745 s each on 32 vCPUs (AMD EPYC, Intel Xeon).", "relaxation of the likeliest forms by B3LYP-D4 in C-PCM water, in PySCF, 3 runs (28 to 31 atoms): 889 to 1,017 s each on 16 vCPUs (AMD EPYC, Intel Xeon).", "def2-TZVPD single points in PySCF, in four functionals in SMD water, and in ωB97M-V also in C-PCM and a vacuum, 10 runs (25 to 28 atoms): 789 to 2,005 s each on 8 vCPUs (AMD EPYC, Intel Xeon).", "relaxation with outer waters by B3LYP-D4 in C-PCM water, in PySCF, 2 runs (61 atoms): 1,263 to 2,117 s each on 32 vCPUs (AMD EPYC)."]}